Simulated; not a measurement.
{"material": "amorphous Zr₉₂Ba₈ oxide", "family": "amorphous high-κ oxides", "design": {"base": "Zr", "second": "Ba", "second_percent": 8, "third": null, "third_percent": 0, "fourth": null, "fourth_percent": 0, "nitrogen": 0}, "nominal_atomic_percent": {"Ba": 2.74, "O": 65.75, "Zr": 31.51}, "method": "One cell of this glass, which learned potentials quenched from the melt and DFT then relaxed. One cell's values scatter about the glass's. Springs kept the hot anions from pairing. So fast a quench leaves more disorder than a real glass has, and the composition may really crystallise or unmix. VASP then calculated the cells in r²SCAN+rVV10 at one k-point, without spin. A cell counts as relaxed if no force is over 0.15 eV/Å. A learned potential proposes how the ions follow a strain or a field, and directions in which it slides are pinned. That can leave one cell's modulus a fifth too high. The moduli are Voigt's averages, an upper bound. Neighbours are counted within 1.32 times the cation's usual distance to its three nearest anions, and their means are over the cations. The mean bond length averages each kind of bond's median. The formation energy is from the elements' crystals and molecules, whose runs had their own cutoff and k-meshes, with no correction. The electrons' responses are plain r²SCAN's. The spectrum is of independent electrons on a finer mesh, with the empty bands raised by HSE06's shift. Tauc's line is fitted where α is 30,000 to 200,000 per cm, and no gap is given where it ends well below the cells' lowest transitions. The index is at 633 nm, from ε∞ in a finite field, with that spectrum's dispersion.", "check_against_measurements": {"summary": "Against measurements on dense films and bulk glasses of oxides and oxynitrides, this method's mean error, and its root-mean-square error in a change, were: density 1% low and 5% (45 cases); Young's modulus 18% low and 21% (29 cases); index 1% high and 3% (34 cases); dielectric constant κ 3% low and 37% (76 cases); Tauc gap 13% low and 23% (31 cases, and 1 with no value). Over amorphous materials of all sorts, they were 1% high and 2% for 50 bond lengths, and 1% high and 13% for 53 coordination numbers. No formation energy or thermal conductivity was compared.", "properties": {"density": {"bar": "met", "least_change_taken_as_resolved": "12%"}, "Young's modulus": {"bar": "missed, with an error in a change of 21% (23% among films), against a bar of 11% and 64% for predicting no change", "least_change_taken_as_resolved": "26%"}, "refractive index": {"bar": "missed, with an error in a change of 4.1% among films, against a bar of 3.5% and 19% for predicting no change", "least_change_taken_as_resolved": "7%"}, "dielectric constant κ": {"bar": "missed, with an error in a change of 37% (45% among films), against a bar of 15% and 90% for predicting no change", "least_change_taken_as_resolved": "57%"}, "Tauc gap": {"bar": "missed, with an error in a change of 23%, against a bar of 9% and 39% for predicting no change", "least_change_taken_as_resolved": "26%"}, "mean bond length": {"bar": "missed, with an error in a change of 2.7% among films, against a bar of 2% and 22% for predicting no change", "least_change_taken_as_resolved": "4%"}, "mean coordination number": {"bar": "missed, with an error in a change of 13% (15% among films), against a bar of 10% and 69% for predicting no change", "least_change_taken_as_resolved": "17%"}}}, "known_limit": "In the comparison with measurements, five of nine films with much La or Zr had a calculated κ of 1.6 to 1.8 times the measured one, though two of LaLuO₃ had a third too little. So a rise in κ that comes from adding either may not be real.", "atoms_in_the_cell": {"Ba": 2, "O": 66, "Zr": 32}, "density_g_per_cm3": 5.294, "youngs_modulus_gpa": 117.031, "mean_coordination": 6.618, "mean_bond_length_angstrom": 2.193, "formation_energy_ev_per_atom": -3.632, "static_dielectric_constant": 21.948, "refractive_index": 2.121, "tauc_gap_ev": 5.052, "bulk_modulus_gpa": 111.492, "shear_modulus_gpa": 44.161, "electronic_dielectric_constant": 4.35, "hse06_gap_between_levels_at_gamma_ev": 5.022, "failures": [], "structure_from_the_learned_potential": {"cubic_cell_side_angstrom": 10.993, "positions_angstrom": {"Ba": [[2.724, 1.212, 7.556], [6.472, 2.425, 9.12]], "O": [[8.893, 6.701, 5.072], [4.117, 5.728, 4.029], [4.267, 2.714, 4.562], [10.174, 7.269, 8.873], [2.882, 3.76, 2.186], [5.425, 0.599, 7.239], [0.911, 8.66, 3.818], [2.814, 6.405, 2.177], [2.03, 10.016, 2.115], [2.959, 6.852, 8.928], [9.146, 1.738, 2.473], [9.796, 3.403, 10.479], [10.538, 10.379, 2.203], [6.826, 9.503, 6.15], [10.412, 8.901, 10.863], [3.875, 2.754, 9.704], [8.572, 5.608, 2.537], [1.107, 7.877, 7.338], [0.09, 0.71, 8.065], [1.46, 3.268, 0.172], [4.486, 9.421, 1.64], [5.135, 3.163, 1.181], [9.144, 3.961, 4.638], [10.389, 5.163, 7.429], [4.146, 0.511, 10.867], [0.381, 6.308, 5.228], [4.382, 9.048, 10.039], [2.843, 5.727, 6.158], [8.63, 6.578, 10.864], [0.575, 5.832, 10.416], [8.946, 8.481, 2.658], [3.345, 8.303, 4.799], [9.503, 0.685, 0.152], [1.59, 9.716, 9.46], [8.246, 1.206, 6.468], [1.39, 4.519, 4.099], [5.295, 5.499, 9.236], [6.572, 10.591, 9.42], [1.321, 0.75, 0.079], [1.592, 2.687, 5.763], [7.876, 4.735, 8.691], [9.261, 9.963, 8.679], [3.652, 9.664, 7.423], [6.647, 0.65, 1.553], [3.662, 1.281, 2.408], [10.849, 4.078, 1.997], [1.918, 8.067, 0.405], [5.127, 7.517, 7.259], [7.589, 9.163, 0.614], [6.948, 2.077, 4.392], [0.348, 6.577, 2.355], [3.464, 5.283, 0.05], [6.431, 5.205, 6.043], [0.84, 1.628, 2.803], [6.023, 4.256, 3.334], [8.185, 7.479, 7.617], [1.702, 3.987, 8.172], [9.73, 9.112, 5.892], [5.289, 0.018, 4.002], [6.498, 7.79, 9.454], [10.49, 0.75, 5.153], [8.134, 10.642, 3.971], [5.726, 6.562, 1.088], [6.799, 7.27, 3.647], [2.466, 0.265, 4.565], [4.442, 3.762, 7.373]], "Zr": [[0.388, 8.53, 1.785], [3.395, 4.53, 8.974], [10.178, 7.188, 6.752], [7.699, 7.172, 1.596], [10.832, 10.794, 9.88], [1.479, 5.148, 1.087], [2.296, 2.519, 3.835], [8.106, 8.622, 4.615], [8.581, 10.692, 1.89], [2.216, 6.682, 4.068], [8.955, 1.955, 4.415], [4.52, 5.104, 2.07], [2.739, 10.038, 0.178], [8.526, 8.31, 9.651], [9.697, 5.082, 9.507], [5.791, 10.297, 0.251], [5.54, 2.017, 2.837], [6.454, 0.432, 5.599], [10.394, 5.255, 3.572], [3.696, 9.963, 3.453], [6.689, 6.17, 7.894], [5.571, 9.511, 7.996], [4.589, 4.437, 5.524], [1.093, 4.527, 6.374], [7.419, 5.396, 4.257], [10.735, 2.267, 0.964], [3.152, 7.834, 6.901], [3.226, 2.316, 0.575], [4.641, 7.036, 10.357], [0.676, 10.734, 3.845], [1.087, 7.671, 9.51], [9.691, 10.91, 6.911]]}}, "structure_relaxed_by_dft": {"cubic_cell_side_angstrom": 11.005, "positions_angstrom": {"Ba": [[2.736, 1.222, 7.559], [6.469, 2.439, 9.131]], "O": [[8.895, 6.708, 5.093], [4.11, 5.737, 4.032], [4.266, 2.708, 4.564], [10.182, 7.274, 8.889], [2.875, 3.765, 2.185], [5.435, 0.579, 7.247], [0.929, 8.654, 3.814], [2.8, 6.409, 2.179], [2.033, 10.029, 2.117], [2.968, 6.859, 8.944], [9.155, 1.73, 2.477], [9.808, 3.417, 10.511], [10.547, 10.377, 2.217], [6.846, 9.507, 6.156], [10.434, 8.912, 10.865], [3.872, 2.764, 9.717], [8.576, 5.625, 2.539], [1.114, 7.878, 7.351], [0.101, 0.71, 8.072], [1.461, 3.262, 0.175], [4.496, 9.433, 1.636], [5.13, 3.165, 1.189], [9.139, 3.971, 4.624], [10.398, 5.172, 7.441], [4.155, 0.511, 10.874], [0.374, 6.319, 5.233], [4.401, 9.059, 10.051], [2.846, 5.74, 6.169], [8.648, 6.593, 10.873], [0.592, 5.826, 10.414], [8.95, 8.498, 2.663], [3.351, 8.315, 4.805], [9.529, 0.675, 0.161], [1.599, 9.723, 9.467], [8.254, 1.209, 6.478], [1.393, 4.538, 4.104], [5.298, 5.501, 9.23], [6.593, 10.579, 9.437], [1.33, 0.743, 0.084], [1.593, 2.694, 5.762], [7.885, 4.744, 8.701], [9.28, 9.981, 8.685], [3.643, 9.669, 7.444], [6.655, 0.649, 1.564], [3.664, 1.276, 2.414], [10.869, 4.074, 2.022], [1.921, 8.082, 0.403], [5.135, 7.533, 7.269], [7.596, 9.172, 0.611], [6.955, 2.083, 4.404], [0.326, 6.586, 2.338], [3.473, 5.293, 0.054], [6.427, 5.225, 6.05], [0.844, 1.616, 2.812], [6.021, 4.263, 3.354], [8.192, 7.509, 7.63], [1.704, 3.997, 8.174], [9.763, 9.121, 5.891], [5.289, 0.016, 4.014], [6.505, 7.776, 9.468], [10.501, 0.756, 5.158], [8.14, 10.668, 3.99], [5.73, 6.56, 1.097], [6.814, 7.288, 3.652], [2.465, 0.253, 4.581], [4.437, 3.761, 7.372]], "Zr": [[0.393, 8.538, 1.781], [3.396, 4.543, 8.984], [10.189, 7.198, 6.764], [7.704, 7.183, 1.593], [10.861, 10.8, 9.887], [1.475, 5.151, 1.09], [2.292, 2.529, 3.835], [8.128, 8.637, 4.618], [8.598, 10.716, 1.889], [2.206, 6.696, 4.075], [8.96, 1.958, 4.423], [4.516, 5.11, 2.071], [2.748, 10.047, 0.177], [8.529, 8.337, 9.656], [9.707, 5.098, 9.522], [5.802, 10.31, 0.261], [5.547, 2.021, 2.847], [6.47, 0.421, 5.598], [10.398, 5.27, 3.573], [3.698, 9.971, 3.458], [6.705, 6.181, 7.9], [5.569, 9.529, 8.001], [4.594, 4.443, 5.522], [1.093, 4.539, 6.377], [7.427, 5.408, 4.266], [10.745, 2.276, 0.966], [3.163, 7.838, 6.901], [3.229, 2.303, 0.574], [4.656, 7.04, 10.366], [0.676, 10.744, 3.849], [1.088, 7.674, 9.517], [9.709, 10.927, 6.916]]}}, "run_times": ["melt and quench on the learned potential PET-MAD-S 1.6 (with VASP's single points, to correct its pressure), 6 runs (99 to 102 atoms): 6,156 to 12,472 s each on 4 vCPUs (AMD EPYC).", "r²SCAN+rVV10 relaxation in VASP, 6 runs (99 to 102 atoms): 399 to 910 s each on 16 vCPUs (AMD EPYC).", "r²SCAN response to a field in VASP, 4 runs (99 to 102 atoms): 2,550 to 3,285 s each on 16 vCPUs (AMD EPYC).", "r²SCAN+rVV10 force constants in VASP, 4 runs (99 to 102 atoms): 492 to 794 s each on 16 vCPUs (AMD EPYC).", "r²SCAN+rVV10 elastic constants in VASP, 6 runs (99 to 102 atoms): 607 to 2,295 s each on 16 vCPUs (AMD EPYC, Intel Xeon).", "HSE06 levels in VASP, 4 runs (99 to 102 atoms): 149 to 433 s each on 16 vCPUs (AMD EPYC, Intel Xeon).", "r²SCAN optical spectrum in VASP, 4 runs (99 to 102 atoms): 1,072 to 1,407 s each on 16 vCPUs (AMD EPYC, Intel Xeon)."]}